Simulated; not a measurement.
{"formula": "LaBr3", "space_group": "P6_3/m", "property": "relaxed structure and ground state", "method": {"name": "BEEF-vdW", "program": "VASP 6.6.1", "in_general": "The crystal is relaxed with density functional theory in VASP, a plane-wave PAW code, using BEEF-vdW, a nonlocal van der Waals functional that was trained on molecules, solids and surfaces, with spin. DFT starts from a learned potential's guess (PET-MAD or PET-OMat) where that lies near the starting structure, and from the starting structure too where the guess goes far. A few collinear magnetic orders are tried wherever a moment survives, and the relaxation keeps the starting symmetry unless such an order lowers it. All this is at 0 K, for perfectly ordered crystals, without zero-point energy, spin–orbit coupling or a Hubbard U. VASP gives the energies, forces and stresses, and our own optimiser moves the atoms and the cell, with the stress corrected for the finite cutoff."}, "values": {"volume_Å3_per_atom": 32.73, "density_g_per_cm3": 4.8, "formation_energy_eV_per_atom": -2.049, "band_gap_eV": 2.56, "least_direct_gap_eV": 2.62, "magnetic_order": "none"}, "structure": {"cell": {"a": 8.151, "c": 4.55}, "sites": [["La", "2c", "1/3", "2/3", 0.25], ["Br", "6h", 0.3877, 0.0879, 0.25]], "relaxed_in": "BEEF-vdW", "starting_structure": "a measured one from the Crystallography Open Database", "before_relaxation": {"space_group": "P6_3/m", "cell": {"a": 7.965, "c": 4.512}, "sites": [["La", "2c", "1/3", "2/3", 0.25], ["Br", "6h", 0.3851, 0.0863, 0.25]]}}, "measured": ["Measured at an unlisted temperature: a = 7.965 Å and c = 4.512 Å (Krämer et al., Zeitschrift für anorganische und allgemeine Chemie 575, 61, 1989; COD 1540318). The relaxed volume is 5.6% larger. In the measured cell, the relaxed fractional coordinates put every atom within 0.02 Å of its measured place."], "notes_on_the_results": {"notes": ["Relaxed LaBr₃: space group P6_3/m, 8 atoms in the primitive cell, 32.73 Å³ per atom, 4.80 g/cm³", "Neighbours: La has 9 Br (6 at 3.13 and 3 at 3.23 Å) [LaBr₉ tricapped trigonal prism]. Br has 3 La (2 at 3.13 and 1 at 3.23 Å).", "Formation energy: −2.049 eV per atom, from double hcp La (space group P6_3/mmc) and solid Br₂ (space group Cmce).", "Magnetism: no moments survive from a start with parallel spins.", "Band gap (BEEF-vdW): 2.56 eV, indirect, from Γ to A. The least direct gap is 2.62 eV, at Γ."]}, "run_times": {"this_calculation": ["VASP, BEEF-vdW single point, 2 runs (8 atoms): 42 s (36 k-points, spin-polarised, light settings) and 60 s (112 k-points) on 16 vCPUs (AMD EPYC).", "The learned potential PET-OMat, finite-difference Hessian to precondition DFT's relaxation (8 atoms): 9 s on 4 vCPUs (AMD EPYC).", "VASP, BEEF-vdW relaxation (8 atoms, 36 k-points, 4 steps): 2.0 min on 16 vCPUs (AMD EPYC).", "VASP, BEEF-vdW single point with band energies (8 atoms, 45 k-points, bands at 70 k-points): 93 s on 16 vCPUs (AMD EPYC).", "Together these used 84 vCPU-minutes."]}}